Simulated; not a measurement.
{"formula": "K2S2O5", "space_group": "P2_1/m", "property": "phonon spectrum", "method": {"name": "harmonic phonons by finite displacements in r²SCAN", "program": "The DFT code for the forces and phonopy 4.13 for the interpolation, with our own scripts for the force constants and sums", "known_error": "In our tests of r²SCAN on insulators without moments, the highest optical frequency at Γ, without any longitudinal shift, was typically 1.3% from the measured one (91 crystals) and the entropy at 298 K 1.2% (62), with nine in ten within about 6 and 4%, but one soft polar mode was 30% too low."}, "notes": ["The force constants are from frozen waves at 8 distinct wavevectors, on a superlattice that is at least 12 Å across.", "The LO–TO splitting is from Born charges and ε∞ found by perturbation theory with r²SCAN.", "The optical frequencies at Γ are without the shift of the longitudinal modes.", "The sums over the modes are given whether or not the crystal survives to each temperature, and leave out anharmonicity and thermal expansion.", "An instability between the calculated wavevectors could be missed, as could a weak one to a uniform strain.", "The Debye temperature is that of a Debye spectrum with the same mean frequency, and can lie far from the usual one, which rests on the sound waves.", "The dispersion's lines are in the reciprocal axes of the conventional cell, and run from Γ up to the wave that doubles the primitive cell. A point with * is interpolated, which is least sure for the lowest branches, and can make a real mode imaginary. At ζ = 0 the longitudinal modes have their shift for that direction.", "Wavevectors q are in the reciprocal axes of the conventional cell.", "The remaining notes are on the crystal's structure and ground state.", "The gap in r²SCAN is typically 20 to 30% too narrow, by our tests."], "caution": "The crystal's structure or ground state is in some doubt; see the notes after the results.", "values": {"has_imaginary_modes": false, "highest_frequency_cm-1": 1212, "optical_frequencies_at_gamma_cm-1": [55, 58, 60, 65, 67, 72, 78, 84, 93, 104, 111, 112, 117, 121, 122, 130, 133, 137, 138, 146, 147, 150, 151, 198, 198, 200, 201, 223, 231, 309, 310, 423, 423, 498, 502, 504, 506, 549, 550, 633, 637, 970, 972, 1057, 1059, 1081, 1090, 1161, 1172, 1175, 1177], "highest_longitudinal_frequency_at_gamma_cm-1": 1212, "frequencies_at_zone_boundary_cm-1": {"q = (0, 0, 1/2)": [30, 32, 50, 50, 51, 54, 58, 80, 84, 85, 94, 96, 104, 106, 109, 113, 122, 125, 130, 138, 139, 148, 148, 149, 157, 161, 196, 198, 200, 203, 224, 230, 309, 310, 423, 428, 498, 504, 505, 509, 549, 551, 634, 636, 966, 976, 1059, 1061, 1080, 1090, 1162, 1171, 1182, 1206], "q = (1/2, 0, 0)": [39, 41, 56, 58, 61, 70, 71, 72, 80, 85, 89, 90, 103, 107, 115, 116, 126, 130, 132, 135, 135, 136, 143, 146, 148, 150, 181, 181, 197, 206, 228, 250, 312, 314, 425, 444, 498, 504, 505, 507, 550, 556, 640, 642, 980, 1004, 1057, 1059, 1082, 1091, 1163, 1168, 1175, 1177], "q = (1/2, 0, 1/2)": [43, 58, 61, 63, 64, 71, 74, 77, 78, 86, 95, 98, 102, 105, 110, 119, 125, 127, 130, 133, 135, 139, 140, 142, 151, 152, 180, 183, 197, 208, 230, 243, 312, 314, 425, 440, 498, 504, 505, 507, 552, 553, 638, 639, 983, 989, 1058, 1059, 1082, 1091, 1164, 1167, 1173, 1198], "q = (1/2, 1/2, 0)": [44, 44, 53, 53, 69, 69, 75, 75, 80, 80, 90, 90, 98, 98, 109, 109, 125, 125, 138, 138, 141, 141, 146, 146, 150, 150, 200, 200, 203, 203, 224, 224, 314, 314, 427, 427, 503, 503, 506, 506, 550, 550, 637, 637, 974, 974, 1057, 1057, 1107, 1107, 1170, 1170, 1185, 1185], "q = (0, 1/2, 1/2)": [46, 46, 60, 60, 73, 73, 80, 80, 90, 90, 100, 100, 111, 111, 115, 115, 126, 126, 130, 130, 133, 133, 145, 145, 164, 164, 192, 192, 198, 198, 227, 227, 314, 314, 422, 422, 501, 501, 506, 506, 550, 550, 634, 634, 967, 967, 1057, 1057, 1097, 1097, 1163, 1163, 1204, 1204], "q = (1/2, 1/2, 1/2)": [51, 51, 67, 67, 69, 69, 74, 74, 88, 88, 92, 92, 98, 98, 112, 112, 121, 121, 135, 135, 140, 140, 144, 144, 155, 155, 198, 198, 202, 202, 225, 225, 314, 314, 427, 427, 503, 503, 506, 506, 550, 550, 637, 637, 974, 974, 1057, 1057, 1102, 1102, 1167, 1167, 1195, 1195], "q = (0, 1/2, 0)": [51, 51, 59, 59, 64, 64, 71, 71, 85, 85, 93, 93, 113, 113, 116, 116, 125, 125, 132, 132, 140, 140, 145, 145, 160, 160, 192, 192, 198, 198, 227, 227, 313, 313, 422, 422, 502, 502, 505, 505, 550, 550, 634, 634, 968, 968, 1057, 1057, 1101, 1101, 1169, 1169, 1201, 1201]}, "dispersion_cm-1": {"(ζ, 0, 0)": {"ζ = 0": [0, 0, 0, 55, 58, 60, 65, 67, 72, 78, 84, 93, 104, 112, 117, 121, 121, 122, 130, 133, 138, 141, 147, 150, 151, 160, 198, 200, 201, 203, 231, 236, 309, 310, 423, 444, 498, 504, 504, 506, 549, 556, 637, 643, 972, 1006, 1058, 1059, 1081, 1089, 1161, 1172, 1175, 1177], "ζ = 1/4*": [21, 37, 48, 54, 56, 61, 67, 71, 75, 82, 86, 91, 104, 112, 113, 118, 125, 129, 130, 133, 135, 140, 145, 147, 149, 157, 190, 192, 199, 204, 227, 245, 310, 312, 424, 444, 498, 504, 504, 507, 549, 556, 638, 643, 976, 1005, 1057, 1059, 1081, 1090, 1162, 1170, 1175, 1177], "ζ = 1/2": [39, 41, 56, 58, 61, 70, 71, 72, 80, 85, 89, 90, 103, 107, 115, 116, 126, 130, 132, 135, 135, 136, 143, 146, 148, 150, 181, 181, 197, 206, 228, 250, 312, 314, 425, 444, 498, 504, 505, 507, 550, 556, 640, 642, 980, 1004, 1057, 1059, 1082, 1091, 1163, 1168, 1175, 1177]}, "(0, ζ, 0)": {"ζ = 0": [0, 0, 0, 58, 60, 64, 65, 67, 72, 78, 84, 93, 104, 111, 112, 117, 122, 122, 130, 133, 137, 138, 147, 150, 151, 180, 198, 200, 201, 209, 223, 231, 310, 310, 423, 423, 501, 502, 504, 506, 549, 551, 633, 637, 970, 972, 1057, 1059, 1089, 1098, 1172, 1175, 1177, 1212], "ζ = 1/4*": [26, 42, 52, 59, 62, 64, 64, 73, 79, 81, 90, 92, 103, 108, 114, 115, 124, 127, 130, 133, 139, 139, 145, 147, 151, 180, 195, 197, 199, 202, 224, 230, 311, 312, 423, 423, 501, 502, 504, 506, 549, 550, 633, 636, 968, 970, 1057, 1058, 1095, 1100, 1169, 1174, 1186, 1210], "ζ = 1/2": [51, 51, 59, 59, 64, 64, 71, 71, 85, 85, 93, 93, 113, 113, 116, 116, 125, 125, 132, 132, 140, 140, 145, 145, 160, 160, 192, 192, 198, 198, 227, 227, 313, 313, 422, 422, 502, 502, 505, 505, 550, 550, 634, 634, 968, 968, 1057, 1057, 1101, 1101, 1169, 1169, 1201, 1201]}, "(0, 0, ζ)": {"ζ = 0": [0, 0, 0, 55, 58, 60, 65, 67, 72, 78, 84, 93, 104, 112, 112, 117, 121, 122, 130, 137, 138, 144, 147, 150, 151, 184, 198, 199, 200, 201, 223, 231, 309, 310, 423, 427, 498, 504, 506, 509, 549, 552, 633, 637, 971, 972, 1059, 1061, 1081, 1089, 1161, 1172, 1177, 1207], "ζ = 1/4*": [19, 20, 38, 54, 57, 58, 59, 75, 78, 81, 85, 95, 104, 108, 112, 112, 122, 123, 133, 136, 139, 147, 147, 150, 150, 176, 197, 198, 200, 202, 224, 231, 309, 310, 423, 428, 498, 504, 506, 509, 549, 551, 634, 636, 967, 975, 1059, 1061, 1081, 1090, 1162, 1172, 1179, 1207], "ζ = 1/2": [30, 32, 50, 50, 51, 54, 58, 80, 84, 85, 94, 96, 104, 106, 109, 113, 122, 125, 130, 138, 139, 148, 148, 149, 157, 161, 196, 198, 200, 203, 224, 230, 309, 310, 423, 428, 498, 504, 505, 509, 549, 551, 634, 636, 966, 976, 1059, 1061, 1080, 1090, 1162, 1171, 1182, 1206]}}, "density_of_states": {"bin_width_cm-1": 100, "percent_of_modes": [23, 31, 6, 4, 5, 10, 4, 0, 0, 4, 7, 7, 1]}, "mean_frequency_cm-1": 384, "mean_frequency_by_element_cm-1": {"K": 121, "S": 526, "O": 433}, "debye_temperature_of_the_mean_frequency_K": 737, "widest_gap_cm-1": 322, "branch_groups": [{"branches": 30, "range_cm-1": [0, 209], "kinetic_energy_percent": {"O": 47, "K": 39, "S": 14}}, {"branches": 2, "range_cm-1": [223, 250], "kinetic_energy_percent": {"O": 59, "S": 34}}, {"branches": 2, "range_cm-1": [309, 316], "kinetic_energy_percent": {"O": 79, "S": 20}}, {"branches": 2, "range_cm-1": [422, 446], "kinetic_energy_percent": {"O": 61, "S": 39}}, {"branches": 4, "range_cm-1": [498, 512], "kinetic_energy_percent": {"O": 81, "S": 19}}, {"branches": 2, "range_cm-1": [548, 556], "kinetic_energy_percent": {"O": 64, "S": 36}}, {"branches": 2, "range_cm-1": [633, 643], "kinetic_energy_percent": {"S": 54, "O": 46}}, {"branches": 2, "range_cm-1": [965, 1009], "kinetic_energy_percent": {"O": 78, "S": 22}}, {"branches": 2, "range_cm-1": [1057, 1061], "kinetic_energy_percent": {"O": 76, "S": 24}}, {"branches": 2, "range_cm-1": [1080, 1107], "kinetic_energy_percent": {"O": 60, "S": 40}}, {"branches": 4, "range_cm-1": [1161, 1212], "kinetic_energy_percent": {"O": 57, "S": 43}}], "zero_point_energy_meV_per_atom": 71.5, "vibrational_free_energy_meV_per_atom": {"50 K": 71, "100 K": 67, "200 K": 51, "298 K": 28, "600 K": -80, "1000 K": -276}, "vibrational_entropy_J_per_K_mol_atoms": {"50 K": 3.7, "100 K": 10.1, "200 K": 19.7, "298 K": 26.6, "600 K": 41.0, "1000 K": 52.8}, "isochoric_heat_capacity_J_per_K_mol_atoms": {"50 K": 6.6, "100 K": 11.7, "200 K": 16.1, "298 K": 18.5, "600 K": 22.3, "1000 K": 23.8}, "isochoric_specific_heat_at_298_K_J_per_g_K": 0.75, "mean_on_site_force_constant_N_per_m": {"K": 38, "S": 854, "O": 315}, "rms_displacement_along_one_axis_at_298_K_Å": {"K": 0.153, "S": 0.139, "O": 0.183}, "rms_displacement_along_one_axis_at_0_K_Å": {"K": 0.065, "S": 0.055, "O": 0.079}, "rms_displacement_by_axis_at_298_K_Å": {"K": {"a": 0.147, "b": 0.143, "c": 0.163}, "S": {"a": 0.129, "b": 0.142, "c": 0.145}, "O": {"a": 0.167, "b": 0.183, "c": 0.193}}}, "structure": {"cell": {"a": 6.989, "b": 6.154, "c": 7.522, "beta": 102.31}, "sites": [["K", "2e", 0.143, 0.25, 0.1706], ["K", "2e", 0.7144, 0.25, 0.4305], ["S", "2e", 0.1986, 0.25, 0.7384], ["S", "2e", 0.5292, 0.25, 0.8245], ["O", "2e", 0.1471, 0.25, 0.538], ["O", "4f", 0.1334, 0.0512, 0.8176], ["O", "4f", 0.4264, 0.5505, 0.2736]], "relaxed_in": "r²SCAN", "starting_structure": "a measured one from the Crystallography Open Database"}, "ground_state": {"method": "r²SCAN", "program": "dft", "energy_above_hull_meV_per_atom": 104, "magnetic_order": "none"}, "notes_on_the_results": {"notes": ["The zone's boundary is listed only where a wave doubles the cell. The softest mode there has 37% of its kinetic energy on K, 35% on O and 28% on S, and moves the atoms mostly along a.", "The remaining notes are on the crystal's structure and ground state.", "Learned potentials relaxed some other structures of this formula and put them higher, and DFT didn't calculate them, so one may still be lower."]}, "run_times": {"this_property": ["r²SCAN single point, 33 runs (18 atoms, 48 k-points): 17 to 25 s each on 4 vCPUs (AMD EPYC), summing to 12 min.", "r²SCAN single point, 104 runs (36 atoms, 24 k-points): 7 to 19 s each on 16 vCPUs (AMD EPYC), summing to 24 min.", "r²SCAN DFPT permittivity and Born charges with their ground state (18 atoms, 36 k-points, further k-points of its own for the field's response): 16 s on 16 vCPUs (AMD EPYC).", "phonopy, phonon spectrum and thermal properties from given force constants (18 atoms): 4 s on 4 vCPUs (AMD EPYC).", "phonopy, phonon density of states from given force constants (18 atoms): 2 s on 4 vCPUs (AMD EPYC).", "phonopy, phonon dispersion from given force constants (18 atoms): 2 s on 4 vCPUs (AMD EPYC).", "Together these used 7.3 vCPU-hours."]}}